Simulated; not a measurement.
{"formula": "CuGa3", "space_group": "P4/mmm", "property": "Bader charges", "method": {"name": "r²SCAN, with Bader's analysis of the density", "program": "our DFT code", "known_error": "In our tests on over 100 crystals, our DFT code's and VASP's mean charges of an element differed by 0.01 e in the median, and by about 0.3 e at most, in perchlorates, where our DFT code's match a calculation with all the electrons."}, "notes": ["A Bader charge is not an oxidation state: in a salt it's usually smaller, and in an alloy it also counts how the atoms share the space.", "Our own script averages the atoms' charges, and gives any maximum of the density on a bond between two like atoms of a non-metal or metalloid to those atoms.", "Electrons between the atoms, as in an electride, count as an atom's unless the density has a maximum there."], "structure": {"cell": {"a": 2.818, "c": 7.784}, "sites": [["Cu", "1a", 0, 0, 0], ["Ga", "1b", 0, 0, 0.5], ["Ga", "2h", 0.5, 0.5, 0.2174]], "relaxed_in": "r²SCAN", "starting_structure": "a calculated one from the Alexandria database"}, "values": {"mean_charges_e": {"Cu": -0.16, "Ga": 0.05}, "mean_basin_volumes_Å3": {"Cu": 13.1, "Ga": 16.3}}, "ground_state": {"method": "r²SCAN", "program": "our DFT code", "energy_above_hull_meV_per_atom": 140, "magnetic_order": "none"}, "notes_on_the_results": {"notes": ["The remaining notes are on the crystal's structure and ground state.", "Another structure of this formula, one from Alexandria in space group Immm, lies 98 meV per atom below the crystal."]}, "run_times": {"this_property": ["Our DFT code, r²SCAN single point with Bader charges (4 atoms, 3,468 k-points): 32 s on 4 vCPUs (Intel Xeon)."]}}